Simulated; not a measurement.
{"formula": "CsErZnTe3", "space_group": "Cmcm", "property": "relaxed structure and ground state", "method": {"name": "r²SCAN", "program": "our DFT code", "spin_orbit_shift_from": {"band gap": "r²SCAN+SOC in VASP"}, "in_general": "The crystal is relaxed with density functional theory in our DFT code, a plane-wave PAW code, using r²SCAN, a meta-GGA functional, with spin. DFT starts from a learned potential's guess (PET-MAD or PET-OMat) where that lies near the starting structure, and from the starting structure too where the guess goes far. A few collinear magnetic orders are tried wherever a moment survives, and the relaxation keeps the starting symmetry unless such an order lowers it. All this is at 0 K, for perfectly ordered crystals, without zero-point energy, spin–orbit coupling, a Hubbard U or long-range dispersion forces.", "caveats": ["The edges weren't searched for, so the gap with spin–orbit coupling may be narrower.", "Holding 4f in the core leaves false steps in formation energy. Beyond La's own error against measurement, our sesquioxides in plain r²SCAN are bound too weakly by 0.4 eV for each Pr, 0.25 for Nd and 0.1 for Sm, and too strongly by up to 0.1 for Tb to Er and 0.2 for Tm.", "The steps are smaller in alloys. The energy above competing phases mostly cancels these steps. A frozen 4f shell overstates the lanthanides' contraction. In our r²SCAN tests against measured cells, insulators' volumes were typically 2% too large with Pr or Nd and 1 to 2% too small with Dy to Tm, against 0.5% too large with Y, La or Lu.", "Our PAW files hold the 4f electrons of Er in the core, as those of a trivalent ion, so its 4f moments and levels are left out unless a method treats that shell by name."]}, "notes": ["Er is calculated as trivalent, with its 4f electrons held in the core, so their moment and levels are left out. Its PAW file is pslibrary's, regenerated by Quantum ESPRESSO 7.5's atomic code with an added f projector that was set by agreement with VASP.", "Holding 4f in the core leaves false steps in formation energy. Beyond La's own error against measurement, our sesquioxides in plain r²SCAN are bound too weakly by 0.4 eV for each Pr, 0.25 for Nd and 0.1 for Sm, and too strongly by up to 0.1 for Tb to Er and 0.2 for Tm. Gd's and Lu's, with 4f in the valence, are 0.15 and 0.2 too weak on that scale. The steps are smaller in alloys. The energy above competing phases mostly cancels these steps. A frozen 4f shell overstates the lanthanides' contraction. In our r²SCAN tests against measured cells, insulators' volumes were typically 2% too large with Pr or Nd and 1 to 2% too small with Dy to Tm, against 0.5% too large with Y, La or Lu."], "values": {"volume_Å3_per_atom": 36.36, "density_g_per_cm3": 5.7, "band_gap_eV": 1.78, "least_direct_gap_eV": 1.78, "band_gap_with_spin_orbit_eV": 1.54, "magnetic_order_without_4f_moments": "none"}, "structure": {"cell": {"a": 4.389, "b": 17.109, "c": 11.624}, "sites": [["Cs", "4c", 0, 0.2543, 0.25], ["Er", "4a", 0, 0, 0], ["Zn", "4c", 0, 0.538, 0.25], ["Te", "4c", 0, 0.9421, 0.25], ["Te", "8f", 0, 0.3812, 0.5572]], "relaxed_in": "r²SCAN", "starting_structure": "a measured one from the Crystallography Open Database", "before_relaxation": {"space_group": "Cmcm", "cell": {"a": 4.36, "b": 16.706, "c": 11.534}, "sites": [["Cs", "4c", 0, 0.2552, 0.25], ["Er", "4a", 0, 0, 0], ["Zn", "4c", 0, 0.5398, 0.25], ["Te", "4c", 0, 0.9412, 0.25], ["Te", "8f", 0, 0.3779, 0.5552]]}}, "measured": ["Measured at 153 K: a = 4.360 Å, b = 16.706 Å and c = 11.534 Å (Yao et al., Inorganic Chemistry, 2004; COD 4312036). The relaxed volume is 3.9% larger. In the measured cell, the relaxed fractional coordinates put every atom within 0.06 Å of its measured place."], "notes_on_the_results": {"notes": ["Relaxed CsErZnTe₃: space group Cmcm, 12 atoms in the primitive cell, 36.36 Å³ per atom, 5.70 g/cm³", "Neighbours: Cs has 8 Te (2 at 3.89, 4 at 3.90 and 2 at 4.18 Å). Er has 6 Te (4 at 3.06 and 2 at 3.07 Å) [ErTe₆ octahedron]. Zn has 4 Te (2 at 2.63 and 2 at 2.74 Å) [ZnTe₄ tetrahedron, angles 106 to 117°]. Te1 has 2 Zn at 2.74 Å (106° apart), 2 Er at 3.07 Å and 2 Cs at 3.89 Å. Te2 has 1 Zn at 2.63 Å, 2 Er at 3.06 Å and 3 Cs (2 at 3.90 and 1 at 4.18 Å). The shortest Er–Zn distance is 3.70 Å.", "Formation energy: −1.308 eV per atom, from bcc Cs (space group Im-3m), hcp Er (space group P6_3/mmc; taken without spin, though weak 5d moments would lower it by about 20 meV per atom), hcp Zn (space group P6_3/mmc) and trigonal Te (space group P3_121).", "Magnetism: no moments survive from a start with parallel spins. Er's 4f moment is left out, since its 4f electrons are held in the core.", "Band gap (r²SCAN): 1.78 eV, direct, at Γ.", "Band gap in VASP's r²SCAN, with spin–orbit coupling: 1.53 eV, against 1.77 eV without it. The edges weren't searched for, so the gap with it may be narrower. The same change would take the gap in our DFT code's r²SCAN to 1.54 eV, and leave it direct, or nearly so.", "In VASP's r²SCAN the coupling raises the formation energy by 0.013 eV per atom, which would take the value in our DFT code's r²SCAN to −1.295."]}, "run_times": {"this_calculation": ["Our DFT code, r²SCAN single point (12 atoms, 24 k-points, spin-polarised): 24 s on 4 vCPUs (AMD EPYC).", "Our DFT code, r²SCAN relaxation (12 atoms, 24 k-points, 6 steps): 29 s on 4 vCPUs (AMD EPYC).", "Our DFT code, r²SCAN relaxation (12 atoms, 120 k-points, 3 steps): 27 s on 16 vCPUs (AMD EPYC).", "Our DFT code, r²SCAN single point with band energies (12 atoms, 24 k-points, bands at 48 k-points): 6 s on 16 vCPUs (AMD EPYC).", "Our DFT code, r²SCAN single point with band energies (12 atoms, 24 k-points, bands at 4 k-points): 9 s on 4 vCPUs (AMD EPYC)."]}}